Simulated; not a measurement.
{"formula": "SnGeMoO6", "space_group": "P4_2nm", "property": "Mössbauer parameters", "of": {"nucleus": "119Sn"}, "method": {"name": "r²SCAN", "program": "dft", "known_error": "In our tests its isomer shifts missed 27 measured ones by 0.12 mm/s on average, and its splittings were typically a quarter off, and too large for tin(II)."}, "notes": ["The parameters are for atoms at rest. Velocities are for the γ ray of 23.87 keV. The splitting has the sign of eQVzz, for the excited level's tabulated quadrupole moment Q of −132 mb (Stone, IAEA, INDC(NDS)-0833, 2021).", "The hyperfine field rests on the calculated magnetic order, leaves out its orbital and dipolar parts, and isn't given as a value. At Sb in Pd₂MnSb it was 15% too large (Phys. Rev. C 13, OSTI 7362589).", "The isomer shift is against CaSnO₃ or SnO₂, from the density at the nucleus by a straight line that is fitted to the measured shifts of 27 sites. How well it ranks similar crystals hasn't been tested.", "Spin–orbit coupling is left out, which can move the gradients at and beside Sn. In our tests it moved some heavy elements' by next to nothing, and Bi's in Bi₂Se₃ by over half.", "The gradients are those of the magnetic state, whose order, uneven filling of the orbitals or slight distortion can give a site a gradient or an asymmetry that the structure's symmetry forbids.", "The remaining notes are on the crystal's structure and ground state.", "r²SCAN can choose the wrong magnetic order, or give one to a crystal that really has none."], "caution": "The crystal's structure or ground state is in some doubt; see the notes after the results.", "values": {"sites": {"Sn": {"isomer_shift_mm_per_s": 0.17, "quadrupole_splitting_mm_per_s": -0.48, "Vzz_1e21_V_per_m2": 5.78, "asymmetry": 0.18, "Vzz_axis": "at 90° to its shortest bond (to O)", "contact_hyperfine_field_T": null}}}, "structure": {"cell": {"a": 4.611, "c": 9.27}, "sites": [["Sn", "2a", 0, 0, 0], ["Ge", "2a", 0, 0, 0.3343], ["Mo", "2a", 0, 0, 0.6681], ["O", "4c", 0.1869, 0.1869, 0.4921], ["O", "4c", 0.1931, 0.1931, 0.177], ["O", "4c", 0.2079, 0.2079, 0.832]], "relaxed_in": "r²SCAN", "starting_structure": "a calculated one from the Alexandria database"}, "ground_state": {"method": "r²SCAN", "program": "dft", "energy_above_hull_meV_per_atom": 84, "magnetic_order": "antiferromagnetic"}, "notes_on_the_results": {"notes": ["At Sn the calculation gives a contact hyperfine field of size 27.0 T.", "By Löwdin's projections, Sn's valence shell holds 0.83 s and 1.44 p electrons, of which the p orbital along the axis of Vzz holds 0.46 electrons, and the two across it 0.49 each on average. These counts move charge from anions to cations, so they compare only between sites with like neighbours, and to about 0.03 electron. In our tests an imbalance of under 0.2 electron followed the gradient poorly. In a few test crystals an s electron was worth about +3.6 mm/s of shift, and a p electron −0.4.", "The remaining notes are on the crystal's structure and ground state.", "In its magnetic order, a distortion strains the crystal by up to 0.6% and shifts atoms by up to 0.02 Å, which is averaged out in the structure that is given.", "Without a U, the gap in r²SCAN of a compound with moments on an open d shell can be several times too narrow."]}, "run_times": {"this_property": ["r²SCAN single point with electric field gradients (36 atoms, 96 k-points, spin-polarised): 61 s on 16 vCPUs (AMD EPYC).", "r²SCAN single point (36 atoms, 96 k-points, spin-polarised): 1.9 min on 16 vCPUs (AMD EPYC).", "Together these used 47 vCPU-minutes."]}}